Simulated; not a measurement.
{"formula": "La3RhIr2Sn3", "space_group": "P-62m", "property": "Mössbauer parameters", "of": {"nucleus": "119Sn"}, "method": {"name": "r²SCAN", "program": "dft", "known_error": "In our tests its isomer shifts missed 27 measured ones by 0.12 mm/s on average, and its splittings were typically a quarter off, and too large for tin(II)."}, "notes": ["The parameters are for atoms at rest. Velocities are for the γ ray of 23.87 keV. The splitting has the sign of eQVzz, for the excited level's tabulated quadrupole moment Q of −132 mb (Stone, IAEA, INDC(NDS)-0833, 2021).", "The isomer shift is against CaSnO₃ or SnO₂, from the density at the nucleus by a straight line that is fitted to the measured shifts of 27 sites. How well it ranks similar crystals hasn't been tested.", "Spin–orbit coupling is left out, which can move the gradients at and beside Ir and Sn. In our tests it moved some heavy elements' by next to nothing, and Bi's in Bi₂Se₃ by over half."], "structure": {"cell": {"a": 7.514, "c": 4.242}, "sites": [["La", "3f", 0.4181, 0, 0], ["Rh", "1a", 0, 0, 0], ["Ir", "2d", "1/3", "2/3", 0.5], ["Sn", "3g", 0.7551, 0, 0.5]], "relaxed_in": "r²SCAN", "starting_structure": "a calculated one from the Open Quantum Materials Database"}, "values": {"sites": {"Sn": {"isomer_shift_mm_per_s": 1.8, "quadrupole_splitting_mm_per_s": 0.89, "Vzz_1e21_V_per_m2": -10.5, "asymmetry": 0.41, "Vzz_axis": "along c"}}}, "ground_state": {"method": "r²SCAN", "program": "dft", "energy_above_hull_meV_per_atom": 1, "magnetic_order": "none"}, "notes_on_the_results": {"notes": ["By Löwdin's projections, Sn's valence shell holds 1.35 s and 2.77 p electrons, of which the p orbital along the axis of Vzz holds 1.00 electrons, and the two across it 0.88 each on average. These counts move charge from anions to cations, so they compare only between sites with like neighbours, and to about 0.03 electron. In our tests an imbalance of under 0.2 electron followed the gradient poorly. In a few test crystals an s electron was worth about +3.6 mm/s of shift, and a p electron −0.4."]}, "run_times": {"this_property": ["r²SCAN single point with electric field gradients (9 atoms, 2,299 k-points): 22 s on 16 vCPUs (AMD EPYC).", "r²SCAN single point with electric field gradients (9 atoms, 1,215 k-points): 47 s on 4 vCPUs (AMD EPYC).", "r²SCAN single point (9 atoms, 588 k-points): 44 s on 4 vCPUs (AMD EPYC).", "Together these used 12 vCPU-minutes."]}}